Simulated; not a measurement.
{"formula": "Rh4AgIn5", "space_group": "P4/mmm", "property": "orbital make-up of the electronic states", "method": {"name": "r²SCAN, with Löwdin's projections of the states", "program": "our DFT code", "known_error": "In our tests on 61 crystals, our DFT code and VASP agreed within 0.05 eV on a centre and 1 point on a share nine times in ten, but another choice of orbitals often changes a share by 10 to 60% of itself, and typically moves a centre by 0.1 eV, or by 0.3 for an early metal's d and 0.7 for a metal's p."}, "notes": ["Our DFT code projects the states on free atoms' orbitals, made orthogonal by Löwdin's method, and our own script averages over energy, so counts and shares are approximate.", "A shell's centre is the mean energy of the middle 80% of its filled states, over all its element's atoms, and its marks are the means around their 10% and 90% points. Its count includes its share of the bonds, so a formally empty shell has one too.", "Energies are from the Fermi level, and states are counted down to −12 eV, or −17 for In 5s and In 5p. A shell may have gaps between its marks, so its centre is a mean and needn't be a level. Weight in a distant band can pull a mark far out, and the centre too.", "Densities of states are of both spins, and are converged to about 5%, except beside narrow peaks and in dips. Those at the Fermi level are averaged over about 0.1 eV, so beside a steep edge they take in its tail.", "The rest of the states lies in shells that aren't named, such as most elements' outer s, or in no orbital, as between the atoms. Most metals' empty p shells aren't projected on, so their neighbours' counts and shares take in part of that weight.", "These states are calculated without spin–orbit coupling, which would split In 5p."], "values": {"filled_shells": {"Rh 4d": {"electrons_per_atom": 8.5, "centre_eV": -2.5, "lower_mark_eV": -4.5, "upper_mark_eV": -1.2}, "Ag 4d": {"electrons_per_atom": 9.8, "centre_eV": -5.57, "lower_mark_eV": -6.6, "upper_mark_eV": -4.6}, "In 5s": {"electrons_per_atom": 1.0, "centre_eV": -6.95, "lower_mark_eV": -9.2, "upper_mark_eV": -3.7}, "In 5p": {"electrons_per_atom": 2.1, "centre_eV": -4.17, "lower_mark_eV": -7.9, "upper_mark_eV": -1.3}}, "states_at_the_fermi_level_per_eV_per_atom": 0.36, "mean_states_per_eV_per_atom_in_ranges_from_the_fermi_level": {"−1.5 to 0 eV": 0.49, "−0.3 to 0 eV": 0.37, "0 to 0.3 eV": 0.4, "0 to 1.5 eV": 0.41}, "shares_at_the_fermi_level_percent": {"Rh 4d": 57, "In 5p": 28, "In 5s": 6, "Ag 4d": 1, "the rest": 8}, "states_at_the_fermi_level_per_eV_per_atom_of_its_element": {"Rh 4d": 0.52, "Ag 4d": 0.047, "In 5s": 0.043, "In 5p": 0.2}}, "structure": {"cell": {"a": 3.15, "c": 17.272}, "sites": [["Rh", "2g", 0, 0, 0.2111], ["Rh", "2g", 0, 0, 0.4044], ["Ag", "1a", 0, 0, 0], ["In", "1d", 0.5, 0.5, 0.5], ["In", "2h", 0.5, 0.5, 0.1156], ["In", "2h", 0.5, 0.5, 0.3079]], "relaxed_in": "r²SCAN", "starting_structure": "a calculated one from the Alexandria database"}, "ground_state": {"method": "r²SCAN", "program": "our DFT code", "energy_above_hull_meV_per_atom": 58, "magnetic_order": "none"}, "notes_on_the_results": {"notes": ["Within 1.5 eV of the Fermi level the density of states, per eV and atom and averaged over about 0.1 eV, is highest (1.61) at the lower end of that range. Within 1.5 eV of the Fermi level it is lowest (0.25) at −0.60 eV."]}, "run_times": {"this_property": ["Our DFT code, r²SCAN single point with density of states (10 atoms, 363 k-points, 1,764-point k-mesh for the density of states): 32 s on 16 vCPUs (AMD EPYC)."]}}